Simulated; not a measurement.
{"material": "amorphous Al₅₅B₃₇Zr₈ oxide", "family": "silicate glasses and oxynitrides", "design": {"base": "Al", "second": "B", "second_percent": 37, "third": "Zr", "third_percent": 8, "fourth": null, "fourth_percent": 0, "nitrogen": 0}, "nominal_atomic_percent": {"Al": 21.65, "B": 14.57, "O": 60.63, "Zr": 3.15}, "method": "One cell of this glass, which learned potentials quenched from the melt and DFT then relaxed. One cell's values scatter about the glass's. Springs kept the hot anions from pairing. So fast a quench leaves more disorder than a real glass has, and the composition may really crystallise or unmix. VASP then calculated the cells in r²SCAN+rVV10 at one k-point, without spin. A cell counts as relaxed if no force is over 0.15 eV/Å. A learned potential proposes how the ions follow a strain or a field, and directions in which it slides are pinned. That can leave one cell's modulus a fifth too high. The moduli are Voigt's averages, an upper bound. Neighbours are counted within 1.32 times the cation's usual distance to its three nearest anions, and their means are over the cations. The mean bond length averages each kind of bond's median. The formation energy is from the elements' crystals and molecules, whose runs had their own cutoff and k-meshes, with no correction. The electrons' responses are plain r²SCAN's. The spectrum is of independent electrons on a finer mesh, with the empty bands raised by HSE06's shift. Tauc's line is fitted where α is 30,000 to 200,000 per cm, and no gap is given where it ends well below the cells' lowest transitions. The index is at 633 nm, from ε∞ in a finite field, with that spectrum's dispersion.", "check_against_measurements": {"summary": "Against measurements on dense films and bulk glasses of oxides and oxynitrides, this method's mean error, and its root-mean-square error in a change, were: density 1% low and 5% (45 cases); Young's modulus 18% low and 21% (29 cases); index 1% high and 3% (34 cases); dielectric constant κ 3% low and 37% (76 cases); Tauc gap 13% low and 23% (31 cases, and 1 with no value). Over amorphous materials of all sorts, they were 1% high and 2% for 50 bond lengths, and 1% high and 13% for 53 coordination numbers. No formation energy or thermal conductivity was compared.", "properties": {"density": {"bar": "met", "least_change_taken_as_resolved": "12%"}, "Young's modulus": {"bar": "missed, with an error in a change of 21% (23% among films), against a bar of 11% and 64% for predicting no change", "least_change_taken_as_resolved": "26%"}, "refractive index": {"bar": "missed, with an error in a change of 4.1% among films, against a bar of 3.5% and 19% for predicting no change", "least_change_taken_as_resolved": "7%"}, "dielectric constant κ": {"bar": "missed, with an error in a change of 37% (45% among films), against a bar of 15% and 90% for predicting no change", "least_change_taken_as_resolved": "45%"}, "Tauc gap": {"bar": "missed, with an error in a change of 23%, against a bar of 9% and 39% for predicting no change", "least_change_taken_as_resolved": "26%"}, "mean bond length": {"bar": "missed, with an error in a change of 2.7% among films, against a bar of 2% and 22% for predicting no change", "least_change_taken_as_resolved": "4%"}, "mean coordination number": {"bar": "missed, with an error in a change of 13% (15% among films), against a bar of 10% and 69% for predicting no change", "least_change_taken_as_resolved": "17%"}}}, "atoms_in_the_cell": {"Al": 22, "B": 14, "O": 60, "Zr": 3}, "density_g_per_cm3": 3.137, "youngs_modulus_gpa": 125.87, "mean_coordination": 4.359, "mean_bond_length_angstrom": 1.746, "formation_energy_ev_per_atom": -3.004, "static_dielectric_constant": 8.874, "refractive_index": 1.692, "tauc_gap_ev": 5.833, "bulk_modulus_gpa": 92.699, "shear_modulus_gpa": 49.411, "electronic_dielectric_constant": 2.817, "hse06_gap_between_levels_at_gamma_ev": 5.889, "failures": [], "structure_from_the_learned_potential": {"cubic_cell_side_angstrom": 10.192, "positions_angstrom": {"Al": [[7.872, 3.142, 7.655], [7.146, 5.797, 4.052], [3.701, 3.058, 1.432], [8.191, 8.21, 4.904], [3.771, 7.304, 1.287], [0.675, 6.61, 3.718], [7.653, 0.157, 6.602], [9.382, 3.481, 3.216], [0.181, 9.919, 0.781], [1.907, 3.637, 6.555], [0.003, 0.09, 3.45], [9.987, 5.219, 8.715], [2.342, 4.111, 3.808], [6.109, 4.889, 0.829], [3.784, 8.051, 4.017], [7.984, 7.039, 7.416], [4.642, 9.932, 6.431], [0.847, 2.264, 9.083], [9.411, 5.011, 5.739], [10.012, 1.829, 5.599], [8.614, 7.902, 1.886], [3.108, 0.253, 2.272]], "B": [[5.006, 3.968, 7.157], [1.236, 3.12, 1.323], [4.352, 8.602, 9.117], [3.317, 1.962, 7.516], [0.113, 8.159, 8.761], [0.9, 6.331, 1.093], [6.647, 7.147, 9.951], [3.092, 1.58, 4.966], [6.264, 0.023, 4.216], [6.958, 1.642, 2.392], [4.918, 5.918, 5.823], [3.54, 7.861, 6.669], [4.916, 5.332, 3.253], [2.063, 5.84, 6.732]], "O": [[6.207, 5.097, 2.605], [6.181, 3.371, 7.105], [7.514, 9.95, 4.763], [10.095, 3.258, 1.55], [10.061, 1.111, 9.968], [4.39, 7.171, 5.654], [0.655, 8.965, 7.822], [8.574, 4.942, 7.341], [5.326, 9.413, 9.657], [10.135, 6.892, 2.082], [3.282, 0.881, 3.883], [3.73, 3.37, 7.302], [9.114, 9.648, 2.021], [2.481, 5.136, 5.618], [0.029, 6.556, 5.466], [7.667, 4.432, 0.208], [5.225, 9.46, 4.702], [7.803, 2.716, 2.498], [2.118, 3.002, 2.357], [8.572, 1.693, 6.642], [2.198, 6.426, 1.478], [9.816, 8.672, 4.254], [1.343, 5.058, 7.63], [1.883, 3.001, 0.126], [8.393, 8.741, 6.708], [7.634, 7.652, 0.519], [3.999, 1.321, 1.195], [0.183, 3.51, 5.944], [3.644, 1.241, 6.213], [4.394, 6.636, 2.987], [9.747, 1.845, 3.85], [6.737, 7.032, 8.604], [3.094, 9.006, 5.873], [9.659, 3.373, 8.845], [7.499, 6.692, 5.679], [5.516, 6.523, 0.418], [8.44, 4.586, 4.302], [1.316, 0.13, 2.123], [6.162, 1.069, 3.356], [7.283, 2.052, 8.971], [6.881, 1.205, 1.101], [9.597, 6.997, 8.326], [5.454, 5.302, 4.706], [0.425, 5.595, 0.094], [3.457, 7.968, 9.85], [0.719, 4.785, 3.583], [4.345, 8.525, 7.682], [7.712, 7.382, 3.347], [2.417, 2.774, 5.004], [3.829, 1.287, 8.573], [4.871, 5.35, 7.029], [6.072, 0.365, 7.198], [0.207, 8.447, 10.079], [0.743, 0.354, 5.335], [2.402, 7.105, 7.073], [2.034, 7.6, 4.192], [4.996, 3.596, 0.415], [1.795, 2.14, 7.59], [3.962, 4.27, 3.004], [3.724, 8.821, 2.353]], "Zr": [[0.996, 8.6, 5.889], [8.385, 2.623, 0.376], [5.469, 1.167, 9.664]]}}, "structure_relaxed_by_dft": {"cubic_cell_side_angstrom": 10.156, "positions_angstrom": {"Al": [[7.862, 3.131, 7.648], [7.114, 5.781, 4.035], [3.698, 3.046, 1.414], [8.158, 8.182, 4.89], [3.765, 7.272, 1.28], [0.673, 6.607, 3.703], [7.639, 0.152, 6.595], [9.348, 3.477, 3.201], [0.182, 9.886, 0.79], [1.905, 3.62, 6.527], [0.011, 0.089, 3.447], [9.951, 5.2, 8.685], [2.335, 4.107, 3.782], [6.09, 4.879, 0.806], [3.783, 8.026, 3.994], [7.967, 6.998, 7.389], [4.624, 9.892, 6.422], [0.829, 2.238, 9.027], [9.375, 4.996, 5.719], [9.984, 1.824, 5.573], [8.577, 7.893, 1.884], [3.108, 0.249, 2.25]], "B": [[4.986, 3.958, 7.164], [1.223, 3.119, 1.296], [4.327, 8.556, 9.091], [3.303, 1.936, 7.488], [0.126, 8.14, 8.745], [0.891, 6.306, 1.093], [6.612, 7.159, 9.912], [3.097, 1.576, 4.933], [6.236, 0.02, 4.206], [6.915, 1.649, 2.393], [4.902, 5.897, 5.807], [3.519, 7.833, 6.653], [4.906, 5.302, 3.236], [2.04, 5.823, 6.703]], "O": [[6.2, 5.077, 2.582], [6.16, 3.353, 7.128], [7.489, 9.918, 4.758], [10.047, 3.263, 1.537], [10.016, 1.107, 9.942], [4.361, 7.143, 5.629], [0.664, 8.965, 7.818], [8.537, 4.943, 7.315], [5.323, 9.337, 9.642], [10.083, 6.872, 2.078], [3.286, 0.869, 3.856], [3.707, 3.356, 7.295], [9.076, 9.633, 2.026], [2.475, 5.118, 5.592], [0.044, 6.528, 5.46], [7.641, 4.421, 0.162], [5.208, 9.403, 4.693], [7.762, 2.726, 2.494], [2.108, 3.0, 2.328], [8.549, 1.69, 6.615], [2.191, 6.401, 1.487], [9.787, 8.622, 4.235], [1.327, 5.029, 7.601], [1.861, 2.992, 0.092], [8.387, 8.706, 6.689], [7.592, 7.672, 0.521], [3.989, 1.313, 1.173], [0.181, 3.505, 5.909], [3.66, 1.248, 6.181], [4.385, 6.606, 2.979], [9.709, 1.84, 3.827], [6.714, 7.018, 8.569], [3.073, 8.99, 5.879], [9.606, 3.352, 8.79], [7.461, 6.672, 5.661], [5.479, 6.52, 0.423], [8.411, 4.578, 4.284], [1.32, 0.123, 2.121], [6.128, 1.073, 3.359], [7.282, 2.004, 8.936], [6.84, 1.201, 1.101], [9.577, 6.975, 8.298], [5.438, 5.264, 4.697], [0.415, 5.56, 0.101], [3.409, 7.943, 9.817], [0.716, 4.782, 3.559], [4.344, 8.477, 7.661], [7.671, 7.364, 3.333], [2.411, 2.767, 4.972], [3.8, 1.243, 8.543], [4.855, 5.339, 7.021], [6.056, 0.348, 7.192], [0.221, 8.408, 10.069], [0.748, 0.355, 5.302], [2.379, 7.081, 7.061], [2.037, 7.587, 4.177], [4.98, 3.591, 0.39], [1.773, 2.11, 7.538], [3.957, 4.241, 2.985], [3.734, 8.789, 2.334]], "Zr": [[0.988, 8.569, 5.883], [8.348, 2.605, 0.386], [5.468, 1.128, 9.607]]}}, "run_times": ["melt and quench on the learned potential PET-MAD-S 1.6 (with VASP's single points, to correct its pressure), 6 runs (99 to 102 atoms): 5,768 to 6,021 s each on 4 vCPUs (AMD EPYC).", "r²SCAN+rVV10 relaxation in VASP, 6 runs (99 to 102 atoms): 191 to 746 s each on 16 vCPUs (AMD EPYC, Intel Xeon).", "r²SCAN response to a field in VASP, 4 runs (99 atoms): 551 to 1,464 s each on 16 vCPUs (AMD EPYC, Intel Xeon).", "r²SCAN+rVV10 force constants in VASP, 4 runs (99 atoms): 370 to 616 s each on 16 vCPUs (AMD EPYC, Intel Xeon).", "r²SCAN+rVV10 elastic constants in VASP, 6 runs (99 to 102 atoms): 569 to 1,193 s each on 16 vCPUs (AMD EPYC, Intel Xeon).", "HSE06 levels in VASP, 4 runs (99 atoms): 100 to 129 s each on 16 vCPUs (AMD EPYC, Intel Xeon).", "r²SCAN optical spectrum in VASP, 4 runs (99 atoms): 388 to 567 s each on 16 vCPUs (AMD EPYC, Intel Xeon)."]}